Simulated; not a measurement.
{"formula": "LiLa2US6", "space_group": "P2_1/c", "property": "refractive index and optical absorption", "method": {"name": "r²SCAN by independent particles, moved to HSE06's gap, without excitons, local fields, phonons or spin–orbit coupling", "program": "dft", "known_error": "We have no test on magnets, and in our tests on 54 other crystals with direct gaps over 1.2 eV, it missed the refractive index measured below the gap by 3% on average."}, "notes": ["Spin–orbit coupling, which is left out, splits a partly filled f shell, and may change the gap and this spectrum markedly.", "The onsets share the error of HSE06's gap. We have no test on such magnets, and in our tests on four magnetic dioxides of actinides HSE06 missed the measured gap by 0.3 eV on average.", "The remaining notes are on the crystal's structure and ground state.", "A partly filled 5f shell has several states in r²SCAN, and a calculation can end in one that is up to 0.1 eV per atom above the lowest, with another gap and another ranking of the magnetic orders.", "The ground state's moments on uranium are the spins alone, without the orbital moments that spin–orbit coupling brings. The real moments on uranium, and their order, may be quite different, or they may vanish.", "r²SCAN puts the filled 5f levels of uranium too high and the empty ones too low, so the real gap may be much wider than r²SCAN's.", "With spin–orbit coupling a gap in r²SCAN is usually too narrow, so it needn't be nearer the real one than the gap without.", "r²SCAN can choose the wrong magnetic order, or give one to a crystal that really has none."], "caution": "Some of these results are doubtful; see the notes after them.", "structure": {"cell": {"a": 6.682, "b": 7.344, "c": 11.56, "beta": 123.26}, "sites": [["Li", "2a", 0, 0, 0], ["La", "4e", 0.2118, 0.0937, 0.7462], ["U", "2d", 0.5, 0, 0.5], ["S", "4e", 0.1235, 0.1831, 0.4414], ["S", "4e", 0.259, 0.6934, 0.4363], ["S", "4e", 0.3738, 0.04, 0.2461]], "relaxed_in": "r²SCAN", "starting_structure": "a calculated one from the Alexandria database"}, "values": {"refractive_index_at_long_wavelengths": 2.45, "electronic_permittivity": 6.0, "refractive_index_at_589_nm": 2.58, "refractive_index_at_589_nm_by_polarisation": {"at 24° from c": 2.56, "at 57° from a": 2.59, "along b": 2.6}, "birefringence_at_long_wavelengths": 0.04, "birefringence_at_589_nm": 0.044, "abbe_number": 14, "onset_of_direct_absorption_at_1_per_μm_eV": 3.43, "onset_above_band_gap_eV": 0.71, "onset_of_direct_absorption_at_10_per_μm_eV": 3.73, "direct_absorption_at_589_nm_per_μm": 0, "efficiency_of_an_ideal_solar_cell_0.5_μm_thick_by_direct_absorption_percent": 2.5}, "ground_state": {"method": "r²SCAN", "program": "dft", "energy_above_hull_meV_per_atom": 12, "magnetic_order": "antiferromagnetic"}, "notes_on_the_results": {"notes": ["Every transition is moved up by 1.38 eV, which makes the least direct gap 2.79 eV, as in HSE06. The band gap in HSE06 is 2.72 eV, and without phonons nothing is absorbed between the two.", "The transition across r²SCAN's least direct gap is forbidden or nearly so: its Kane energy 2|p|²/m is under 0.01 eV. The first transition at that point whose mean Kane energy is 1 eV or more lies 1.71 eV higher.", "Direct absorption that is under 1 per μm, but can still matter in a thick piece, begins at the least direct gap of 2.79 eV.", "Some polarisation reaches 1 per μm at 2.93 eV, but from 2.95 to 3.41 eV none does, and only at 3.47 eV do they all. The first polarisation lies at 25° from a and the last at 35° from a, 43° apart. In between, the strongest absorption falls back to 0.12 per μm, at 3.16 eV.", "Up to 10 eV, the mean ε₂, smoothed by 0.1 eV, has a peak of 7.9 at 5.6 eV.", "Sunlight (AM1.5G) offers 3.8 mA/cm² above the band gap of 2.72 eV, of which a film 500 nm thick on a mirror, with no reflection at its front, absorbs 1.1 by direct transitions. With only the radiative loss of a perfect absorber with that gap, a film's efficiency would be 2.5%.", "In a magnet one shift for all transitions is crude, and those within an ion's own shell, which colour many such crystals, are missing. With uranium, spin–orbit coupling could lower the edge by anything from almost nothing to about 1.2 eV, and no value from this spectrum is corrected for that. If p, d or f levels of uranium form a band edge, spin–orbit coupling mixes them, which can brighten a weak or forbidden transition, though not one that parity forbids, and can shrink the spread between polarisations. r²SCAN misplaces the f levels of La and uranium, so the transitions from or to them are unreliable.", "A weaker band lies below the main absorption, and the onset at 1 per μm may be either's.", "The remaining notes are on the crystal's structure and ground state.", "The ground state's band edges weren't searched for again with spin–orbit coupling, so its gap with that may be too wide."]}, "run_times": {"this_property": ["HSE06 single point with band energies, 2 runs (40 atoms, 9 k-points, bands at 7 k-points, spin-polarised): 27 to 36 min each on 32 vCPUs (Intel Xeon).", "PBEsol+U single point, 2 runs (40 atoms, 3 k-points, spin-polarised): 80 to 83 s each on 4 vCPUs (Intel Xeon).", "PBEsol+U search for the lowest filling of the orbitals (40 atoms, 3 k-points, spin-polarised, light settings): 1.7 min on 4 vCPUs (Intel Xeon).", "r²SCAN single point with independent-particle optics, 2 runs (40 atoms, 48 k-points, spin-polarised): 97 s (1 k-point for the optics, 202 empty bands) and 66 min (318 empty bands, k·p interpolation between the k-points) on 16 vCPUs (AMD EPYC).", "Together these used 52 vCPU-hours."]}}